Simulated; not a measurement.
{"formula": "TiO2", "space_group": "I4_1/amd", "property": "a dopant's or impurity's charge states, levels and formation energy", "of": {"defect": "Sb on Ti's site"}, "series": ["Guests on Ti's site in TiO2 (I4_1/amd)", "Sb on Ti's site in different crystals"], "results": {"r²SCAN": {"method": {"name": "r²SCAN supercell at one k-point, searched from several starting structures in PBEsol, corrected for its size, and set against HSE06's band edges, with the energies of the states that are stable or nearly so from a larger supercell of 144 atoms", "program": "VASP 6.6.1 for the supercells and the alignment of the band edges, and our DFT code for the host's permittivities, gap in HSE06 and competing phases, with our own scripts for the search, the relaxations and the size correction", "known_error": "As it's run here, 16 levels of single donors were 0.12 eV from measured ones on average, or 39% of their mean depth. It gave no value for 4 more, which may be the harder ones. The tests of the method as it's run here weren't blind: the calculation, and our rules for which values count, were refined after results on those cases had been seen, though nothing was fitted to them. With earlier builds and no larger supercell, a blind test missed our pass mark on 20 donors, whose depths were 0.15 eV from measured ones on average (75% of the mean depth). Formation energies were checked only for 8 interstitial 3d metals in Si, and were 0.43 eV (16%) from measured ones on average, and mostly too low.", "formation_energies": "They are VASP's, all raised by 0.17 eV, which is our DFT code's difference from it on single points at a charge of +1, each with its own elements. That is because VASP's PAW files here are lighter."}, "values": {"host_band_gap_in_HSE06_eV": 3.63, "stable_charges": [1, 0], "transition_levels": [{"charges": "+1/0", "rests_on": "a hydrogen-like model with r²SCAN's band mass", "above_valence_band_eV": 3.63, "below_conduction_band_eV": 0.0, "kind": "shallow donor"}], "formation_energy_with_fermi_level_at_valence_band_top_eV": {"+1": -2.67, "0": 0.96}, "formation_energy_with_fermi_level_in_mid_gap_eV": -0.85, "growth_for_these_energies": {"favours_the_defect": "most", "chemical_potentials_from_elements_at_0_K_eV": {"Sb": -0.57, "Ti": -6.08}, "in_equilibrium_with": ["solid SbO₂ from the Materials Project"]}}, "bader_charges": {"method": "Bader's partition of r²SCAN's density in our DFT code, on VASP's structures and spins, in units of e. They are usually much smaller than formal charges.", "by_the_cell's_charge": {"+1": {"guest": 3.18, "atom_that_it_replaces": 2.37, "nearest_neighbours": [{"element": "O", "count": 6, "mean_charge": -1.25, "in_the_perfect_crystal": -1.19}]}}}, "second_code": {"method": "Our DFT code repeated the stable states in r²SCAN as single points on VASP's structures and spins, with its own PAW files and its own energies of the elements. It then searched each for a lower electronic state, with the spin free and the atoms held. The structures, the band edges, any change in a larger supercell and any hydrogen-like estimate are taken from the first calculation, so those aren't checked.", "formation_energy_from_the_elements_in_mid_gap": {"VASP_eV": 4.49, "dft_eV": 4.66, "difference_as_percent": 3.8}, "search_by_charge": {"+1": "It found no state more than 0.05 eV lower."}}}, "HSE06": {"method": {"name": "HSE06 supercell at one k-point, with the atoms relaxed from where r²SCAN left them after a search in PBEsol, and corrected for its size, with r²SCAN's changes of energy in a larger supercell of 144 atoms", "program": "Our DFT code, after the semilocal runs in VASP 6.6.1, with our own scripts for the search, the relaxations and the size correction", "known_error": "As it's run here, 19 levels of single donors were 0.10 eV from measured ones on average, or 32% of their mean depth. It gave no value for 1 more, which may be the harder ones. The tests of the method as it's run here weren't blind: the calculation, and our rules for which values count, were refined after results on those cases had been seen, though nothing was fitted to them. With an earlier build of VASP, no larger supercell and the atoms held, a blind test missed our pass mark on 20 donors, whose depths were 0.13 eV from measured ones on average (59% of the mean depth)."}, "values": {"host_band_gap_eV": 3.67, "stable_charges": [1, 0], "transition_levels": [{"charges": "+1/0", "rests_on": "a hydrogen-like model with r²SCAN's band mass", "above_valence_band_eV": 3.67, "below_conduction_band_eV": 0.0, "kind": "shallow donor"}]}}, "DD-RSH-CAM": {"method": {"name": "DD-RSH-CAM supercell at one k-point, with the atoms relaxed from where r²SCAN left them after a search in PBEsol, and corrected for its size, with r²SCAN's changes of energy in a larger supercell of 144 atoms", "program": "Our DFT code, after the semilocal runs in VASP 6.6.1, with our own scripts for the search, the relaxations and the size correction", "known_error": "As it's run here, 20 levels of single donors were 0.15 eV from measured ones on average, or 50% of their mean depth, and mostly too deep. The tests of the method as it's run here weren't blind: the calculation, and our rules for which values count, were refined after results on those cases had been seen, though nothing was fitted to them. With an earlier build of VASP, no larger supercell and the atoms held, a blind test missed our pass mark on 17 donors, whose depths were 0.19 eV from measured ones on average (79% of the mean depth)."}, "values": {"host_band_gap_eV": 4.66, "stable_charges": [1, -1], "further_charges_may_be_stable": true, "transition_levels": [{"charges": "+1/-1", "above_valence_band_eV": 4.64, "below_conduction_band_eV": 0.02}]}}}, "agreement": "The functionals r²SCAN, HSE06 and DD-RSH-CAM agree that this defect can turn positive (a donor level), but not on whether it can also turn negative (an acceptor level): in r²SCAN and HSE06 it is stable at a charge of +1 and 0; in DD-RSH-CAM at +1 and −1. A level counts here however deep it is, and needn't dope the crystal. Further charges may be stable in DD-RSH-CAM. The one level that can be compared is (+1/0): r²SCAN and HSE06 make it shallow by the same hydrogen-like model, and differ by under 1% of the gap. These results aren't independent: the hybrids start from r²SCAN's structures and spins, or from each other's, and try no other charge, and r²SCAN takes HSE06's band edges.", "formation_energy_from_the_elements_in_mid_gap": {"about": "The guest comes from its element at 0 K, and any atom that it replaces returns to its own, so no compound limits their chemical potentials. The Fermi level is in the middle of HSE06's gap, and each method has its own lowest charge there. The elements have r²SCAN's structures and magnetic orders in each method, but for weak moments and moves worth under 0.05 eV, and any change that r²SCAN found in a larger supercell is added in each. Unless it's noted otherwise, the r²SCAN and rev-vdW-DF2 values are VASP's, shifted by our DFT code's difference from it on single points in r²SCAN. The HSE06 value comes from the same code and supercells as its levels, with no dispersion forces. The rev-vdW-DF2 value comes from single points in VASP on r²SCAN's structures and spins, at each charge within 0.5 eV of the lowest in r²SCAN. HSE06's and rev-vdW-DF2's formation energies haven't been checked against measurements. HSE06's value rests on elemental Ti, and a hybrid is poorly suited to a metal with partly filled d bands.", "r²SCAN": {"program": "VASP, shifted towards our DFT code", "charge": 1, "energy_eV": 4.66}, "HSE06": {"program": "our DFT code", "charge": 1, "energy_eV": 4.58, "by_charge_with_fermi_level_at_valence_band_top_eV": {"+1": 2.75}}, "rev-vdW-DF2": {"program": "VASP, shifted towards our DFT code", "charge": 1, "energy_eV": 4.85}, "agreement": {"on_the_sign": "they agree", "spread_eV": 0.27, "spread_as_percent_of_the_mean_size": 6}}, "explaining_quantities": {"about": "These are for the first supercell, and the charges that came out stable, except those whose energy is only an estimate. Each functional relaxes from the last one's structure, and stops once it's predicted to gain under 8 meV more (16 in r²SCAN, after its first step), so distances may be a few hundredths of an Å off its own minimum, or still the last one's. One k-point can split bonds that should be equal, by as much as 6% for a soft centre in a narrow gap, and so a splitting of that size doesn't show a real distortion. A guest's move off its site may be false too. Orbitals are Kohn–Sham ones at the supercell's one k-point, which misses the band edges, and count from that functional's own valence-band top with no correction for the cell's charge, so they aren't transition levels. The nearest atoms needn't all be bonded.", "host_band_edges_on_r²SCAN's_structure_with_the_mean_potentials_aligned": {"r²SCAN": {"valence_band_top_eV": 0.0, "conduction_band_bottom_eV": 2.51}, "HSE06": {"valence_band_top_eV": -0.63, "conduction_band_bottom_eV": 3.0}}, "host_static_permittivity_in_r²SCAN_principal_values": [27.2, 58.1, 58.1], "r²SCAN": {"moments_and_shares": "within VASP's atomic spheres", "nearest_atoms_of_the_replaced_atom_Å": {"O": [1.93, 1.93, 1.93, 1.93, 1.99, 1.99]}, "by_charge": {"+1": {"nearest_atoms_Å": {"O": [1.95, 1.95, 1.95, 1.95, 1.97, 1.97]}, "guest_off_its_site_Å": 0.01, "largest_move_of_a_host_atom_Å": 0.08, "the_cell's_moment_μB": 0, "highest_filled_orbital": {"eV": -0.13, "percent_on_the_guest": 0}, "lowest_empty_orbital": {"eV": 2.94, "percent_on_the_guest": 0}}}}, "HSE06": {"moments_and_shares": "Hirshfeld's and Voronoi's, in our DFT code", "nearest_atoms_of_the_replaced_atom_Å": {"O": [1.94, 1.94, 1.93, 1.93, 1.98, 1.98]}, "by_charge": {"+1": {"nearest_atoms_Å": {"O": [1.96, 1.96, 1.96, 1.96, 1.97, 1.97]}, "guest_off_its_site_Å": 0.0, "largest_move_of_a_host_atom_Å": 0.08, "the_cell's_moment_μB": 0, "highest_filled_orbital": {"eV": -0.14, "percent_on_the_guest": 0}, "lowest_empty_orbital": {"eV": 4.15, "percent_on_the_guest": 0}}}}, "DD-RSH-CAM": {"moments_and_shares": "Hirshfeld's and Voronoi's, in our DFT code", "nearest_atoms_of_the_replaced_atom_Å": {"O": [1.94, 1.94, 1.94, 1.94, 1.96, 1.96]}, "by_charge": {"+1": {"nearest_atoms_Å": {"O": [1.96, 1.96, 1.96, 1.96, 1.96, 1.96]}, "guest_off_its_site_Å": 0.0, "largest_move_of_a_host_atom_Å": 0.08, "the_cell's_moment_μB": 0, "highest_filled_orbital": {"eV": -0.14, "percent_on_the_guest": 0}, "lowest_empty_orbital": {"eV": 5.13, "percent_on_the_guest": 0}}, "-1": {"nearest_atoms_Å": {"O": [2.11, 2.11, 2.12, 2.12, 2.2, 2.2]}, "guest_off_its_site_Å": 0.0, "largest_move_of_a_host_atom_Å": 0.24, "the_cell's_moment_μB": 0, "highest_filled_orbital": {"eV": 3.05, "percent_on_the_guest": 27}, "lowest_empty_orbital": {"eV": 5.15, "percent_on_the_guest": 0}}}}}, "structure": {"host": {"relaxed_in": "r²SCAN", "relaxed_by": "our DFT code", "origin_choice": 2, "cell": {"a": 3.778, "c": 9.58}, "sites": [["Ti", "4a", 0, 0.75, 0.125], ["O", "8e", 0, 0.25, 0.0823]], "starting_structure": "a measured one from the Crystallography Open Database"}, "defect_in_r²SCAN": {"supercell_vectors_Å": [[0.0, 0.0, 9.58], [-7.555, 7.555, 0.0], [-9.444, -1.889, 4.79]], "the_16_nearest_atoms_from_the_guest_by_charge_Å": {"+1": [["O", 1.9, 0.0, 0.41], ["O", -0.01, -1.9, -0.41], ["O", 0.0, 1.91, -0.41], ["O", -1.91, 0.01, 0.41], ["O", 0.0, 0.01, -1.97], ["O", 0.0, 0.0, 1.97], ["Ti", 1.93, -0.01, 2.44], ["Ti", 0.0, -1.94, -2.44], ["Ti", -1.95, 0.01, 2.44], ["Ti", -0.02, 1.95, -2.44], ["Ti", 3.8, 0.0, -0.02], ["Ti", 0.0, -3.81, 0.03], ["Ti", -0.01, 3.81, 0.03], ["Ti", -3.81, 0.01, -0.03], ["O", 1.89, 1.89, -2.81], ["O", -1.91, -1.89, 2.81]]}}}, "notes": {"on all the methods": ["Charges from +1 to −1 were calculated, in a supercell of 72 atoms whose images lie 9.6 Å apart. There, at one mean-value k-point, away from Γ, VASP relaxed 26 defect structures with PBEsol, and then, with r²SCAN, the best at each charge that the defect held. A relaxation stops, often at its first step in the second functional, once it is predicted to gain under 4 meV more in the first or 8 meV in the second (16 after its first step), and that gain is counted. One that runs out of steps may have up to 50 meV left. The size correction (after Kumagai and Oba) uses a static permittivity of 27 to 58 by axis. Of the structures in PBEsol, 16 began from random distortions, at charges of +1 and −1, and nine of these came to no usable end. Where PBEsol left other forms near the best there, the lowest few were relaxed in r²SCAN too. That stage found no clearly lower state that is counted.", "Only the nearest neighbours are listed, so longer bonds may be left out.", "Every value leaves out spin–orbit coupling, which in r²SCAN hardly changes the host's gap.", "The host was relaxed with its symmetry kept. On a coarser k-mesh that both codes took, VASP's gap with the supercell's PAW files differs from our DFT code's in HSE06 by −0.082 eV (−2.3%), and in DD-RSH-CAM by −0.095 eV (−2.1%). The conduction-band bottom is set by our DFT code's gap, so depths below it from VASP's cells would change by as much against VASP's own.", "DD-RSH-CAM's share of exact exchange comes from the electronic permittivity in r²SCAN, and wasn't made self-consistent. Fitted to the screening in the random-phase approximation on r²SCAN's bands, its inverse range is 1.39 Å⁻¹.", "The search can still miss a lower structure. In 91 settled defects of a random sample, twelve further random starting structures at each charge that they held lowered the least energy at some Fermi level by over 0.1 eV in 11, in r²SCAN's first supercell. The median of those falls was 0.4 eV (17% of the gap), and the largest 1.9 eV. Counting unstable charges too, 27 of 424 states fell by over 0.1 eV. This record's values include no such further random structures.", "To scale any error here, 0.1 eV is 2.8% of this crystal's gap in HSE06. The tests and other runs of ours that the methods' notes cite mostly used earlier builds of the programs."], "on r²SCAN": ["Aligned by the mean electrostatic potential, HSE06's valence-band top lies 0.63 eV below r²SCAN's, and its conduction-band bottom 0.49 eV above r²SCAN's, whose gap is 2.51 eV with the supercell's settings. Unless it is said below, a deep level stays put while those edges move, so its depth changes by that edge's shift.", "With r²SCAN, VASP also relaxed the states that are stable or nearly so in a larger supercell, of 144 atoms whose images lie 12.2 Å apart, and corrected them likewise. That changed their energies by 0.00 eV at +1. One more state was run in that cell, but at a charge of −1, a carrier that was held in the first cell didn't stay localised there by our test, which can be too strict, so its energy is less sure. The results include those changes, while the structures are the first cell's. Any other charge takes the change of the nearest one that was repeated. Counting from the valence-band top, the first cell alone gave (+1/0) shallow, under 0.01 eV from the conduction-band bottom by a hydrogen-like model.", "The level (+1/0) is shallow: no deeper state of its electron was found by a search that began in PBEsol, and a hydrogen-like model with a calculated band mass of 0.63 free-electron masses binds it by under 0.01 eV.", "At a charge of +1, it has 6 O at 1.95 Å, where Ti had 6 O at 1.93 to 1.99 Å.", "With the Fermi level at the valence-band top, the formation energy is 4.86 eV at a charge of −1. By these runs that charge is never stable, and in a larger cell the defect may not keep it.", "O₂ is taken as no richer than at 1000 K and 1 bar, and all else is at 0 K. With the Fermi level less than 2.67 eV above the valence-band top its energy is below zero, so it would form until it had pushed the Fermi level back.", "In such a compound of Ti, HSE06's gap may be too wide as well as too narrow, and the levels' depths err with it. The edges' error also passes into the formation energies of charged states, and of those with a shallow or localised carrier.", "The chemical potentials rest on energies at 0 K in r²SCAN, by our DFT code, of the elements, the host and any competing phases, each relaxed within its symmetry and searched for lower magnetic states in small cells. Those phases were picked from lists of known and predicted crystals by earlier calculations and learned potentials' estimates, so one may have been missed. Unmeasured cells that seem to be only the host with a little of the guest weren't counted.", "The formation energy depends only on the difference between the two chemical potentials, and other pairs may give the same."], "on HSE06": ["Our DFT code then relaxed the perfect cell and three of the defect's structures in HSE06, on the same lattice. The perfect cell's atoms moved by up to 0.01 Å, which gained 0.06 eV, and the defect's structures were given the same moves beforehand. The valence-band top and the gap of 3.67 eV are HSE06's by our DFT code for the crystal's own cell, whose atoms were relaxed likewise, but on a k-mesh and with its symmetry kept. That widened the gap by 0.04 eV.", "At each structure's end our DFT code searched for a lower electronic state, with the net spin free. The atoms were held in that search, so it can miss a state that is lower only once they have moved. For the states that count it found none more than 0.03 eV lower.", "With r²SCAN, VASP also relaxed the states that are stable or nearly so in a larger supercell, of 144 atoms whose images lie 12.2 Å apart, and corrected them likewise. That changed their energies by 0.00 eV at +1. One more state was run in that cell, but at a charge of −1, a carrier that was held in the first cell didn't stay localised there by our test, which can be too strict, so its energy is less sure. HSE06 wasn't run in that cell, and its energies at those charges are given the same changes. Any other charge takes the change of the nearest one that was repeated.", "As the Fermi level rises through the gap, the defect's charge goes from +1 to 0. (+1/0) is shallow: no deeper state of its electron was found, and a hydrogen-like model with a calculated band mass of 0.63 free-electron masses binds it by under 0.01 eV. No negative state was found to be stable in the gap (though the crossing (+1/−1) lies only 0.31 eV inside the conduction band).", "Counting from the valence-band top, the study from r²SCAN's energies, in HSE06's gap of 3.63 eV on r²SCAN's structure, has (+1/0) shallow, under 0.01 eV from the conduction-band bottom by a hydrogen-like model.", "At a charge of +1, it has 6 O at 1.97 Å, where Ti had 6 O at 1.94 to 1.97 Å.", "In HSE06 some of the charge is in a band at a charge of 0, so that state is left out.", "The defect's own relaxation in HSE06 gained 0.02 eV at +1 and 0.10 eV at −1.", "These further numbers aren't settled. A state at a charge of 0 isn't counted, since some of the charge is in a band. If it is counted, then by HSE06's own states, at +1, 0 and −1, (+1/0) lies 0.26 eV inside the conduction band. The energy of so spread an electron depends on the cell. At its one k-point, the perfect crystal's lowest empty level lies 0.46 eV above the conduction-band bottom, and the electron gains up to 0.16 eV by exchange with itself.", "A shallow level's depth isn't the hybrid's own, since the model takes the mass and permittivity that the study in r²SCAN used. In such a compound of Ti, HSE06's gap may be too wide as well as too narrow, and the levels' depths err with it."], "on DD-RSH-CAM": ["Our DFT code then relaxed the perfect cell and three of the defect's structures in DD-RSH-CAM, on the same lattice. The perfect cell's atoms moved by up to 0.02 Å, which gained 0.19 eV, and the defect's structures were given the same moves beforehand. The valence-band top and the gap of 4.66 eV are DD-RSH-CAM's by our DFT code for the crystal's own cell, whose atoms were relaxed likewise, but on a k-mesh and with its symmetry kept. That widened the gap by 0.09 eV. DD-RSH-CAM's share of exact exchange falls from 100% at short range to 17% at long range, which is the inverse of the crystal's electronic permittivity, and is half way between at 0.3 Å. Where a band edge is made of d levels whose shell isn't full, DD-RSH-CAM's gap can be far too wide: by 1 to 3 eV in the monoxides from MnO to NiO (Liu et al., 2020, J. Phys.: Condens. Matter 32, 015502). In our tests it is 0.7 eV too wide in TiO₂, whose shell is empty, and in LiCoO₂, whose cobalt has no moment, it is 6.5 eV where HSE06 gives 4.2.", "At each structure's end our DFT code searched for a lower electronic state, with the net spin free. The atoms were held in that search, so it can miss a state that is lower only once they have moved. For the states that count it found none more than 0.03 eV lower.", "With r²SCAN, VASP also relaxed the states that are stable or nearly so in a larger supercell, of 144 atoms whose images lie 12.2 Å apart, and corrected them likewise. That changed their energies by 0.00 eV at +1. One more state was run in that cell, but at a charge of −1, a carrier that was held in the first cell didn't stay localised there by our test, which can be too strict, so its energy is less sure. DD-RSH-CAM wasn't run in that cell, and its energies at those charges are given the same changes. Any other charge takes the change of the nearest one that was repeated.", "As the Fermi level rises through the gap, the defect's charge goes from +1 to −1. (+1/−1) lies 4.64 eV above the valence-band top and 0.02 eV below the conduction-band bottom. It takes more than one electron at once, but there the charge 0 lies 0.02 eV higher by a hydrogen-like estimate, so near that a negative U isn't shown.", "Counting from the valence-band top, the study from r²SCAN's energies, in HSE06's gap of 3.6 eV, has (+1/0) shallow, under 0.01 eV from the conduction-band bottom by a hydrogen-like model.", "At a charge of +1, it has 6 O at 1.96 Å, where Ti had 6 O at 1.94 to 1.96 Å. At a charge of −1, it has 6 O at 2.11 to 2.20 Å, where Ti had 6 O at 1.94 to 1.96 Å.", "In DD-RSH-CAM some of the charge is in a band at a charge of 0, so that state is left out.", "The defect's own relaxation in DD-RSH-CAM gained 0.02 eV at +1 and 0.17 eV at −1.", "A charge of 0 came out stable in r²SCAN, and here its energy is only an estimate, so the level that skips it may be false.", "The level (+1/−1) lies so near the conduction-band bottom that the charge −1 may not be stable."]}, "run_times": ["HSE06 single point, with a search for lower states, in our DFT code (72 atoms): 349 s on 8 vCPUs (AMD EPYC).", "HSE06 relaxation, with a search for lower states, in our DFT code (72 atoms): 170 s on 8 vCPUs (AMD EPYC).", "HSE06 band edges of the host in our DFT code (6 atoms): 8 s on 16 vCPUs (AMD EPYC).", "HSE06 relaxation of the host's own cell in our DFT code (6 atoms): 70 s on 8 vCPUs (Intel Xeon).", "HSE06 band edges of the host in our DFT code (6 atoms): 18 s on 8 vCPUs (AMD EPYC).", "HSE06 relaxation, with a search for lower states, in our DFT code, 3 runs (72 atoms): 15 to 36 s each on one H200.", "DD-RSH-CAM single point, with a search for lower states, in our DFT code (72 atoms): 396 s on 8 vCPUs (AMD EPYC).", "DD-RSH-CAM relaxation, with a search for lower states, in our DFT code (72 atoms): 197 s on 8 vCPUs (AMD EPYC).", "DD-RSH-CAM band edges of the host in our DFT code (6 atoms): 13 s on 16 vCPUs (AMD EPYC).", "DD-RSH-CAM relaxation of the host's own cell in our DFT code (6 atoms): 35 s on 8 vCPUs (AMD EPYC).", "DD-RSH-CAM band edges of the host in our DFT code (6 atoms): 32 s on 8 vCPUs (AMD EPYC).", "DD-RSH-CAM relaxation, with a search for lower states, in our DFT code, 3 runs (72 atoms): 26 to 48 s each on one H200.", "HSE06 single point of a reference in our DFT code, 2 runs (2 atoms): 36 to 37 s each on 8 vCPUs (AMD EPYC).", "r²SCAN single point, with a search for lower states, in our DFT code, 2 runs (72 atoms): 30 to 44 s each on 8 vCPUs (AMD EPYC).", "r²SCAN single point of a reference in our DFT code, 2 runs (2 atoms): 5 to 6 s each on 8 vCPUs (AMD EPYC)."]}